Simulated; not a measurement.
{"formula": "Sc3Zr2Ag", "space_group": "P4/mmm", "property": "relaxed structure and formation energy", "method": {"name": "r²SCAN", "program": "dft", "known_error": "On alloys and other crystals with few anions or none in our tests, it missed measured formation enthalpies by 0.05 eV per atom and volumes by 1.5% on average. Its competing phases and elements may have used any of our builds. Put on one zero, their energies agreed within 0.13 meV per atom in nine of ten, but about one magnetic run in fifty ended in another state."}, "notes": ["A learned potential took the relaxation's first steps, and DFT finished it. No distortion of lower symmetry was looked for, except any that an order of spins or orbitals brings, so the crystal may be unstable against one.", "The hull is built from a list of measured and predicted phases of these elements, in the same method. Most of those were relaxed by a learned potential and then loosely by DFT, which in a few left the potential's cell as it was.", "In our tests the cohesive energies of 22 transition metals missed by 0.4 eV per atom on average, and a compound carries its elements' errors in proportion.", "The states at the Fermi level are averaged over about 0.1 eV.", "A label such as Sc1 counts that element's sites, in the structure's order.", "The formation energy is relative to hcp Sc (ferromagnetic in r²SCAN, unlike the real metal; the moments lower that metal by about 40 meV per Sc atom), ω-Zr (lower in r²SCAN than its usual form) and fcc Ag.", "Our list of phases has no other structure of this formula, so none was compared."], "values": {"formation_energy_eV_per_atom": -0.061, "energy_above_hull_meV_per_atom": 44, "cohesive_energy_eV_per_atom": 4.45, "band_gap_eV": 0.0, "states_at_fermi_level_per_eV_per_atom": 1.1, "unenhanced_sommerfeld_coefficient_mJ_per_K2_per_mol_of_atoms": 2.58, "density_g_per_cm3": 5.23, "volume_Å3_per_atom": 22.51, "magnetic_order": "none", "dimensions_of_bonding": 3, "is_polar": false, "nearest_neighbours_Å": {"Sc–Ag": 2.99, "Sc–Zr": 3.19, "Sc–Sc": 3.24}, "neighbours": {"Sc1": "4 Sc at 3.24 Å and 8 Zr at 3.25 Å [cuboctahedron]", "Sc2": "4 Ag at 2.99 Å, 4 Zr at 3.19 Å and 4 Sc at 3.24 Å [cuboctahedron]", "Zr": "8 Sc (4 at 3.19 and 4 at 3.25 Å) and 4 Zr at 3.24 Å [cuboctahedron]", "Ag": "8 Sc at 2.99 Å and 4 Ag at 3.24 Å [cuboctahedron]"}, "lowest_mixture_of_other_formulas": [{"formula": "Sc2Ag", "space_group": "Fd-3m", "share_of_atoms": 0.5, "formation_energy_eV_per_atom": -0.195, "structure_is_from": "Alexandria"}, {"formula": "ScZr8", "space_group": "P6/mmm", "share_of_atoms": 0.375, "formation_energy_eV_per_atom": -0.02, "structure_is_by_analogy": true}, {"formula": "Sc", "share_of_atoms": 0.125}], "energy_above_that_mixture_meV_per_atom": 44}, "structure": {"cell": {"a": 3.238, "c": 12.881}, "sites": [["Sc", "1a", 0, 0, 0], ["Sc", "2g", 0, 0, 0.3512], ["Zr", "2h", 0.5, 0.5, 0.179], ["Ag", "1d", 0.5, 0.5, 0.5]], "relaxed_in": "r²SCAN", "before_relaxation": {"source": "a calculated one from the Alexandria database", "space_group": "P4/mmm", "cell": {"a": 3.234, "c": 12.84}, "sites": [["Sc", "1a", 0, 0, 0], ["Sc", "2g", 0, 0, 0.3485], ["Zr", "2h", 0.5, 0.5, 0.1776], ["Ag", "1d", 0.5, 0.5, 0.5]]}}, "notes_on_the_results": {"notes": ["Weak moments appear on a coarse mesh of k-points, but not on the finest."]}, "run_times": {"relaxation_and_ground_state": ["The learned potential PET-MAD, first guess at the structure, which DFT may not use (6 atoms): 9 s on 4 vCPUs (AMD EPYC).", "r²SCAN single point, 16 runs: from 7 s (6 atoms, 324 k-points, light settings) to 77 s (6 atoms, 676 k-points, spin-polarised) on 4 vCPUs (AMD EPYC), summing to 6.2 min.", "r²SCAN single point, 4 runs (12 atoms, spin-polarised, light settings): from 12 s to 16 s (both of those: 200 k-points) on 16 vCPUs (AMD EPYC), summing to 58 s.", "r²SCAN relaxation (6 atoms, 256 k-points, spin-polarised, 4 steps): 16 s on 16 vCPUs (AMD EPYC).", "r²SCAN single point with band energies (6 atoms, 324 k-points, bands at 175 k-points): 12 s on 4 vCPUs (AMD EPYC).", "Together these used 46 vCPU-minutes."]}}